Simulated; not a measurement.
{"formula": "SrLaAsSe", "space_group": "R3m", "property": "self-trapping of a carrier as a small polaron", "of": {"carrier": "electron"}, "method": {"name": "r²SCAN+rVV10 supercell at one k-point, searched from several distortions in PBEsol, with the carrier's self-interaction avoided by taking its energy from an orbital of the distorted, neutral cell and its forces from a run with a twentieth of it", "program": "VASP 6.6.1, with our DFT code for the permittivities", "known_error": "In 34 cases in oxides and halides, of which only three were free holes, it agreed with measurement on whether a carrier traps itself."}, "notes": ["The remaining notes are on the crystal's structure and ground state.", "The gap in r²SCAN+rVV10 is typically 20 to 30% too narrow, by our tests."], "values": {"trapping_energy_eV": 0.0}, "structure": {"cell": {"a": 4.402, "c": 21.583}, "sites": [["Sr", "3a", 0, 0, 0], ["La", "3a", 0, 0, 0.4933], ["As", "3a", 0, 0, 0.753], ["Se", "3a", 0, 0, 0.2456]], "relaxed_in": "r²SCAN+rVV10", "starting_structure": "a calculated one from the Alexandria database"}, "ground_state": {"method": "r²SCAN+rVV10", "program": "our DFT code", "energy_above_hull_meV_per_atom": 65, "magnetic_order": "none"}, "notes_on_the_results": {"notes": ["The supercell has 48 atoms, and its images lie 11.7 Å apart. In that cell, at one mean-value k-point, away from Γ, VASP relaxed two starting distortions with PBEsol, in which none bound the electron, and then the likeliest of them with r²SCAN+rVV10. In r²SCAN+rVV10, at that k-point, the undistorted cell's lowest empty orbital is 63% on La, 19% on Sr, 10% on As and 8% on Se, counting only what lies within spheres about the atoms, which would miss much of it if it is s-like.", "No self-trapped electron was found. From the likeliest starting structure it spread too far to count as localised in both functionals, even when the forces that it exerts on the atoms were artificially increased. So the trapping energy is given as 0. A large polaron, wider than the cell, isn't ruled out.", "A starting distortion around a single atom was calculated for La and Sr, and for no other element. Much of the conduction-band bottom lies on La, whose 4f levels r²SCAN+rVV10 puts too low, so the result is less certain than usual."]}, "run_times": {"this_property": ["Our DFT code, r²SCAN single point, 2 runs (4 atoms): 5 s (108 k-points) and 9 s (338 k-points) on 4 vCPUs (AMD EPYC).", "Our DFT code, r²SCAN single point with band energies, 2 runs (4 atoms, 108 k-points): 5 s (bands at 8 k-points) and 11 s (bands at 69 k-points) on 4 vCPUs (AMD EPYC).", "Our DFT code, r²SCAN DFPT Γ-point phonons, permittivity and Born charges with their ground state (4 atoms, 196 k-points, further k-points of its own for the field's response): 23 s on 16 vCPUs (AMD EPYC)."]}}